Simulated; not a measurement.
{"molecule": "HfS", "what": "How hafnium monosulfide ionises, takes up an electron and breaks into ions, in the gas", "formula": "HfS", "about": "Each species is calculated as one molecule in vacuum, in its lowest form found. Molecules are chosen to fill series, and some have never been made.", "series": ["The ions of MS, in the gas", "Ions by the loss of S from MS, in the gas"], "method": {"program": "PySCF 2.15.1, with density fitting. Our own code converges most of its orbitals, by direct minimisation, moves the atoms, and does some of its sums in a faster order.", "structures": "Relaxed in ωB97X-D3(BJ) and def2-TZVP (def2-SVP on C and H past 12 atoms), with core potentials beyond Kr, and with diffuse s and p functions for an anion. Differences of its forces gave the harmonic vibrations. Hirshfeld's charges and spins rest on spherical, spin-restricted Hartree–Fock atoms in their ground configurations, with fractional fillings.", "search": "A neutral's shapes, conformers and spins were searched with the learned potential OrbMol-v2, and then with DFT. Each ion was relaxed in its likely spins, first in def2-SVP, from the neutral's structure, from forms that the potential proposed and, with up to 8 atoms, from stretched and bent ones. It's the lowest form that any start reached, even if its bonds changed. Other isomers weren't searched for, and may lie lower.", "energies": "Differences of single points on those structures, with all electrons and scalar relativity (X2C), in x2c-TZVPPall with diffuse s, p and d functions (on H, x2c-TZVPall with a diffuse s). Each electronic state is the lowest found in ωB97X-D3(BJ), and the other methods start from it. Open shells are unrestricted, and so is a singlet where that was found to lower it. The main method is ωB97M-V, whose VV10 term is added after convergence, and B2GP-PLYP is a double hybrid. Each species has the spin that is lowest in ωB97M-V, unless all three other functionals put another lower. PBE0, and r²SCAN more so, tend to spread a hole or an extra electron too widely, which makes such ions too stable. An anion counts only if it holds its electron, in ωB97M-V and at its own structure, since the energy of one that doesn't depends on the basis.", "CCSD(T)": "On BHandHLYP's determinant of the same state, in x2c-QZVPPall with diffuse s to f functions (on H, x2c-TZVPPall with diffuse s and p). The empty orbitals are cut to the natural ones with fillings over about 10⁻⁴, and MP2 adds the rest. The valence is correlated, with the outer core of groups 1 to 12 and the filled d shell of groups 13 and 14. It isn't extrapolated to a complete basis.", "shared_terms": "Every method's value includes the same spin–orbit shift, from two-component X2C with Boettger's screening, in a split-valence basis, with 30% exact and 70% non-collinear Slater exchange, whose spin part is scaled where a transition metal's spin would otherwise change. In tests that scaling itself lowered a state by up to 0.14 eV (2% of an ionisation energy), and which states had it isn't recorded. The shift can also miss much of a degenerate level's lowering, which matters most in small radicals of heavy metals. Adiabatic values and thresholds are for 0 K, with the same unscaled zero-point energies. Vertical ones have none. An affinity is positive where the anion lies below the neutral."}, "checks_against_measurements": ["On 24 measured vertical ionisation energies of transition metals' compounds (d⁰ and d¹⁰ halides and oxides, metallocenes and two carbonyls), ωB97M-V is off by a mean of 0.22 eV (2.3%), which passes the limit of 5% that was set beforehand, as do its trends. It had no case like this one, so this counts as unchecked.", "On 23 measured adiabatic ionisation energies of transition metals' compounds (small oxides, carbonyls, Cp compounds and three monofluorides), ωB97M-V is off by a mean of 0.22 eV (2.9%), which passes the limit of 5% that was set beforehand, as do its trends. It had no case like this one, so this counts as unchecked.", "On 36 measured adiabatic electron affinities of transition metals' compounds (mostly oxides and carbonyls, with only two halides), ωB97M-V is off by a mean of 0.20 eV (9.8%), which passes the limit of 12% that was set beforehand, as do its trends. It had no case like this one, so this counts as unchecked.", "On 14 measured vertical detachment energies (two thirds of them of metal halides' closed-shell anions), ωB97M-V is off by a mean of 0.13 eV (2.7%), but that is too few to judge. It gave no value for 1 more. Its mean signed error is -2.0%, and its largest is 0.22 eV. Its differences between related molecules are 17% off, and 5 of the 5 that are clearly not zero have the right sign. The other methods' mean errors are PBE0-D3(BJ) 11.1% on 14, r²SCAN-D4 15.0% on 14, B2GP-PLYP-D3(BJ) 5.4% on 14, CCSD(T) 1.2% on 14.", "On 16 measured thresholds of dissociative ionisation (of halomethanes, three hydrides and three carbonyls), ωB97M-V is off by a mean of 0.25 eV (2.1%), which passes the limit of 3% that was set beforehand, as do its trends. It had no case like this one, so this counts as unchecked.", "Vertical affinities and the other thresholds have no check of their own."], "check_of_the_search": "120 of these molecules, of up to 25 atoms, were drawn at random and calculated again from other starts, with twice the search. Of 63 main-group ones, 59 kept their ionisation energies and adiabatic affinity within 0.05 eV (about 0.5% of an ionisation energy), and in 1 a value changed by over 0.2 eV or only one search found the ion. Of 57 with a transition metal, 54 kept their ionisation energies and adiabatic affinity within 0.05 eV (about 0.5% of an ionisation energy), and in none a value changed by over 0.2 eV or only one search found the ion.", "check_in_a_second_code": "Psi4 1.11 repeated ωB97M-V's single points for 56 small molecules drawn at random, from its own first guess and with no search for the electronic state. Of 99 adiabatic ionisation energies and affinities, 88 agree within 0.02 eV (about 0.2% of an ionisation energy, or 1% of an affinity), and 9 differ by over 0.1 eV. In 8 of those Psi4's total energies are the higher, as they would be if it stopped in a higher state. The median difference is 0.3 meV. ", "doubts": ["One determinant may give only part of the spin–orbit lowering of the free Hf, so thresholds that produce it may be too high.", "One determinant may give only part of the spin–orbit lowering of the free Hf⁺, so thresholds that produce it may be too high.", "Some of these results are doubtful; see the notes after them."], "ionisation": {"vertical_ionisation_energy": {"eV": {"ωB97M-V": 7.76, "PBE0-D3(BJ)": 7.48, "r²SCAN-D4": 7.34, "B2GP-PLYP-D3(BJ)": 7.51, "CCSD(T)": 7.62}, "agreement": "They agree on its sign, and span 0.42 eV (5% of ωB97M-V's).", "of_which_eV": {"spin–orbit": 0.0}}, "adiabatic_ionisation_energy": {"eV": {"ωB97M-V": 7.73, "PBE0-D3(BJ)": 7.45, "r²SCAN-D4": 7.31, "B2GP-PLYP-D3(BJ)": 7.51, "CCSD(T)": 7.63}, "agreement": "They agree on its sign, and span 0.42 eV (5% of ωB97M-V's).", "of_which_eV": {"zero-point": 0.0, "spin–orbit": -0.01}}, "the_ion's_relaxation_from_the_neutral's_structure_in_ωB97M-V_eV": -0.04, "the_orbital_that_is_emptied_in_ωB97M-V": {"percent_on": {"Hf 6s": 73, "Hf 5d": 19, "beyond the free atoms' filled and partly filled shells": 5}, "rms_radius_Å": 1.9, "without_that_electron_it_is_a": "doublet"}}, "attachment": {"vertical_electron_affinity": {"eV": {"ωB97M-V": 1.04, "PBE0-D3(BJ)": 1.18, "r²SCAN-D4": 1.47, "B2GP-PLYP-D3(BJ)": 0.92, "CCSD(T)": 1.04}, "agreement": "They agree on its sign, and span 0.55 eV (53% of ωB97M-V's).", "of_which_eV": {"spin–orbit": 0.23}}, "adiabatic_electron_affinity": {"eV": {"ωB97M-V": 1.14, "PBE0-D3(BJ)": 1.26, "r²SCAN-D4": 1.54, "B2GP-PLYP-D3(BJ)": 1.02, "CCSD(T)": 1.17}, "agreement": "They agree on its sign, and span 0.52 eV (46% of ωB97M-V's).", "of_which_eV": {"zero-point": 0.01, "spin–orbit": 0.23}}, "anion's_vertical_detachment_energy": {"eV": {"ωB97M-V": 1.3, "PBE0-D3(BJ)": 1.41, "r²SCAN-D4": 1.68, "B2GP-PLYP-D3(BJ)": 1.13, "CCSD(T)": 1.25}, "agreement": "They agree on its sign, and span 0.55 eV (42% of ωB97M-V's).", "of_which_eV": {"spin–orbit": 0.24}}, "the_ion's_relaxation_from_the_neutral's_structure_in_ωB97M-V_eV": -0.1, "the_extra_electron's_orbital_in_the_relaxed_anion_in_ωB97M-V": {"percent_on": {"Hf 5d": 94, "beyond the free atoms' filled and partly filled shells": 6}, "rms_radius_Å": 1.5, "without_that_electron_it_is_a": "singlet"}}, "breaking": {"a_threshold_is": "The least energy that an electron has to bring, for two parts at rest in their lowest forms. An ion can appear later than that, since no barrier or rate of breaking is calculated, and attachment happens only at the molecule's resonances, which aren't calculated either. A negative threshold means that the step gives out energy. To break a bond into neutrals or an ion pair, an electron usually has to excite the molecule first, which can take several eV more than the energy given. Only the breaks that are listed were calculated, and another, such as one within a ligand or the loss of H2 or HX, may need less.", "breaks": [{"parts": [{"species": "Hf", "name": "hafnium atom", "spins": {"Hf": "triplet", "Hf⁺": "doublet"}, "in_ωB97M-V_eV": {"adiabatic ionisation energy": 6.46}, "notes": ["No form of Hf⁻ was found that holds its electron and lies less than 1 eV above Hf, in ωB97X-D3(BJ) and without zero-point energy."]}, {"species": "S", "name": "sulfur atom", "spins": {"S": "triplet", "S⁺": "quartet", "S⁻": "doublet"}, "in_ωB97M-V_eV": {"adiabatic ionisation energy": 10.38, "adiabatic electron affinity": 2.13}}], "thresholds": [{"bond dissociation energy at 0 K": "HfS → Hf + S", "eV": {"ωB97M-V": 5.87, "PBE0-D3(BJ)": 5.94, "r²SCAN-D4": 5.85, "B2GP-PLYP-D3(BJ)": 6.1, "CCSD(T)": 6.03}, "agreement": "They agree on its sign, and span 0.25 eV (4% of ωB97M-V's).", "of_which_eV": {"zero-point": -0.03, "spin–orbit": -0.2}}, {"dissociative ionisation": "e⁻ + HfS → Hf⁺ + S + 2 e⁻", "eV": {"ωB97M-V": 12.33, "PBE0-D3(BJ)": 12.51, "r²SCAN-D4": 12.4, "B2GP-PLYP-D3(BJ)": 12.59, "CCSD(T)": 12.47}, "agreement": "They agree on its sign, and span 0.26 eV (2% of ωB97M-V's).", "of_which_eV": {"zero-point": -0.03, "spin–orbit": -0.38}, "dissociation_energy_of_HfS⁺_into_these_in_ωB97M-V_eV": 4.61}, {"dissociative ionisation": "e⁻ + HfS → Hf + S⁺ + 2 e⁻", "eV": {"ωB97M-V": 16.26, "PBE0-D3(BJ)": 16.34, "r²SCAN-D4": 16.22, "B2GP-PLYP-D3(BJ)": 16.36, "CCSD(T)": 16.28}, "agreement": "They agree on its sign, and span 0.14 eV (1% of ωB97M-V's).", "of_which_eV": {"zero-point": -0.03, "spin–orbit": -0.19}, "dissociation_energy_of_HfS⁺_into_these_in_ωB97M-V_eV": 8.53}, {"dissociative attachment": "e⁻ + HfS → Hf + S⁻", "eV": {"ωB97M-V": 3.75, "PBE0-D3(BJ)": 3.87, "r²SCAN-D4": 3.72, "B2GP-PLYP-D3(BJ)": 4.1, "CCSD(T)": 4.01}, "agreement": "They agree on its sign, and span 0.38 eV (10% of ωB97M-V's).", "of_which_eV": {"zero-point": -0.03, "spin–orbit": -0.21}, "dissociation_energy_of_HfS⁻_into_these_in_ωB97M-V_eV": 4.89}, {"ion pair": "e⁻ + HfS → Hf⁺ + S⁻ + e⁻", "eV": {"ωB97M-V": 10.2, "PBE0-D3(BJ)": 10.44, "r²SCAN-D4": 10.27, "B2GP-PLYP-D3(BJ)": 10.59, "CCSD(T)": 10.44}, "agreement": "They agree on its sign, and span 0.39 eV (4% of ωB97M-V's).", "of_which_eV": {"zero-point": -0.03, "spin–orbit": -0.4}}]}], "notes": ["In ωB97M-V the lowest dissociative ionisation here is e⁻ + HfS → Hf⁺ + S + 2 e⁻, at 12.33 eV. It's the lowest in the other methods too."]}, "structures": [{"species": "HfS", "spin": "singlet", "spins_relaxed": ["singlet", "triplet"], "starts_relaxed": {"by the learned potential": 18, "by DFT": 6}, "in_ωB97X-D3(BJ)": {"parts": [{"part": "Hf", "count": 1, "Hirshfeld_charge_e": 0.39}, {"part": "S", "count": 1, "distances_Å": {"Hf–S": 2.156}, "Hirshfeld_charge_e": -0.39}], "zero_point_energy_eV": 0.035, "harmonic_wavenumbers_cm⁻¹": "560", "atoms_Å": "Hf 0.000 0.000 0.000; S -1.149 -1.796 -0.319"}}, {"species": "HfS⁺", "spin": "doublet", "⟨S²⟩_in_ωB97M-V": 0.75, "starts_relaxed": {"by DFT": 4}, "in_ωB97X-D3(BJ)": {"parts": [{"part": "Hf", "count": 1, "Hirshfeld_charge_e": 1.14, "Hirshfeld_spin": 0.99}, {"part": "S", "count": 1, "distances_Å": {"Hf–S": 2.113}, "Hirshfeld_charge_e": -0.14, "Hirshfeld_spin": 0.01}], "zero_point_energy_eV": 0.037, "harmonic_wavenumbers_cm⁻¹": "603", "atoms_Å": "Hf 0.000 0.000 0.000; S -1.114 -1.772 -0.289"}}, {"species": "HfS⁻", "spin": "doublet", "⟨S²⟩_in_ωB97M-V": 0.77, "spins_relaxed": ["doublet", "quartet"], "starts_relaxed": {"by DFT": 5}, "in_ωB97X-D3(BJ)": {"parts": [{"part": "Hf", "count": 1, "Hirshfeld_charge_e": -0.33, "Hirshfeld_spin": 1.01}, {"part": "S", "count": 1, "distances_Å": {"Hf–S": 2.257}, "Hirshfeld_charge_e": -0.67, "Hirshfeld_spin": -0.01}], "zero_point_energy_eV": 0.029, "harmonic_wavenumbers_cm⁻¹": "468", "atoms_Å": "Hf 0.000 0.000 0.000; S -1.219 -1.863 -0.369"}}], "notes_on_the_results": {"doubts": ["The spin–orbit shift, which is only rough for a transition metal's ions, is 0.40 eV for e⁻ + HfS → Hf⁺ + S⁻ + e⁻ (and over 0.1 eV for the adiabatic electron affinity, the vertical electron affinity, the anion's vertical detachment energy and 4 more thresholds).", "In the reference determinant of B2GP-PLYP-D3(BJ), HfS⁻ is a mixture of spins (⟨S²⟩ is 0.92, against 0.75 for a pure doublet), which makes B2GP-PLYP-D3(BJ) less sure.", "In ωB97M-V, Hf⁺ is a mixture of spins (⟨S²⟩ is 0.91, against 0.75 for a pure doublet), and no energy is corrected for that.", "In the reference determinant of B2GP-PLYP-D3(BJ), HfS⁻ at the neutral's structure is a mixture of spins (⟨S²⟩ is 0.91, against 0.75 for a pure doublet), which makes B2GP-PLYP-D3(BJ) less sure."]}, "run_times": ["search over shapes, conformers and spins, with the learned potential OrbMol-v2 (2 atoms): 9 s on 4 vCPUs (AMD EPYC).", "ωB97X-D3(BJ) relaxations of a neutral species, with its vibrations, and its single points in four functionals and with spin–orbit coupling, and its ions at that structure, its Hartree–Fock orbitals and its dipole in small fields, in PySCF, 3 runs (1 to 2 atoms): 23 to 241 s each on 4 vCPUs (AMD EPYC).", "CCSD(T) in a quadruple-zeta basis, in PySCF, 8 runs (1 to 2 atoms): 6 to 223 s each on 4 vCPUs (AMD EPYC).", "ωB97X-D3(BJ) relaxations of a cation, with its vibrations, and its single points in four functionals and with spin–orbit coupling, in PySCF, 3 runs (1 to 2 atoms): 10 to 241 s each on 4 vCPUs (AMD EPYC, Intel Xeon).", "ωB97X-D3(BJ) relaxations of an anion, with its vibrations, and its single points in four functionals and with spin–orbit coupling, in PySCF, 2 runs (1 to 2 atoms): 16 to 182 s each on 4 vCPUs (AMD EPYC).", "ωB97X-D3(BJ) relaxations of an anion, in PySCF (1 atoms): 20 s on 4 vCPUs (AMD EPYC)."]}